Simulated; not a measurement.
{"formula": "C4H6N8O4", "space_group": "Fdd2", "property": "effective masses", "method": {"name": "r²SCAN+rVV10 without spin–orbit coupling or phonons, as the bare bands' conductivity masses, averaged over each edge's carriers at 300 K", "program": "The DFT code and BoltzTraP2 26.3.1"}, "notes": ["A carrier's mass is the harmonic mean over directions.", "The distance to the next band is the least at one k-point, among the states within 0.1 eV of the edge.", "Values are capped at 50 mₑ. A heavier mass is only rough, and the interpolation's noise can make it far too light.", "Coordinates of k are in the reciprocal axes of the conventional cell.", "The remaining notes are on the crystal's structure and ground state.", "In a crystal of molecules, the gap in r²SCAN+rVV10 was typically 35 to 45% narrower than by G₀W₀ in our tests."], "values": {"electron_mass_mₑ": 9.4, "electron_masses_by_direction_mₑ": {"along b": 7.2, "along a": 9.4, "along c": 13}, "electron_density_of_states_mass_mₑ": 9.4, "effective_density_of_conduction_states_at_300_K_per_cm3": 7.2e+20, "conduction_bottom_at": "near k = (0.98, 1, 0.32)", "distance_to_the_next_conduction_band_eV": 0.0, "hole_mass_mₑ": 4.7, "hole_masses_by_direction_mₑ": {"along c": 1.6, "along a": "over 50", "along b": "over 50"}, "hole_density_of_states_mass_mₑ": 9.6, "effective_density_of_valence_states_at_300_K_per_cm3": 7.5e+20, "valence_top_at": "zone-boundary point k = (0.5, 0.5, 0.5)", "distance_to_the_next_valence_band_eV": 0.0}, "structure": {"cell": {"a": 14.369, "b": 27.378, "c": 4.009}, "sites": [["C", "16b", 0.0228, 0.0258, 0], ["C", "16b", 0.116, 0.4708, 0.7828], ["H", "16b", 0.0435, 0.4064, 0.6587], ["H", "16b", 0.0431, 0.0404, 0.7586], ["H", "16b", 0.0945, 0.2935, 0.493], ["O", "16b", 0.0136, 0.344, 0.5225], ["O", "16b", 0.0968, 0.1286, 0.7028], ["N", "16b", 0.0479, 0.4436, 0.6515], ["N", "16b", 0.0501, 0.1629, 0.8133], ["N", "16b", 0.0612, 0.2096, 0.7269], ["N", "16b", 0.1033, 0.0183, 0.2123]], "relaxed_in": "r²SCAN+rVV10", "starting_structure": "a measured one from the Crystallography Open Database"}, "ground_state": {"method": "r²SCAN+rVV10", "program": "dft", "energy_above_hull_meV_per_atom": 432, "magnetic_order": "none"}, "notes_on_the_results": {"notes": ["Holes, whose edge lies at the zone-boundary point k = (0.5, 0.5, 0.5): 1.61 mₑ along c, 63 along a and 130 along b, with a harmonic mean of 4.65. Their density-of-states mass, with all bands and valleys, is 9.62 mₑ. At the edge's own wavevector, the next band lies 0.02 eV lower. Among the states within 0.1 eV of the edge, that vertical distance falls to zero.", "The remaining notes are on the crystal's structure and ground state.", "Its volume ends 5% smaller than in the measured structure from which it began. The calculation leaves out thermal and zero-point expansion."], "on_the_method": {"known_error": "We have no test on crystals of molecules or on bands as narrow as its electrons' and holes', whose masses depend strongly on the functional, and whose real carriers often hop as small polarons."}}, "run_times": {"this_property": ["r²SCAN+rVV10 single point with band energies, 6 runs (44 atoms, 36 k-points): from 6 s (bands at 2 k-points) to 69 s (bands at 320 k-points) on 16 vCPUs (AMD EPYC), summing to 3.2 min.", "BoltzTraP2, band interpolation and Boltzmann transport (44 atoms, 12 bands, 236 irreducible k-points): 6 s on 4 vCPUs (AMD EPYC).", "Together these used 52 vCPU-minutes."]}}